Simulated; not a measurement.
{"formula": "Fe2P", "space_group": "P-62m", "property": "relaxed structure and ground state", "method": {"name": "r²SCAN+rVV10", "program": "dft", "in_general": "The crystal is relaxed with density functional theory in a plane-wave PAW code, using r²SCAN+rVV10, with spin. That is r²SCAN, a meta-GGA functional, with the nonlocal rVV10 term for dispersion forces. DFT starts from a learned potential's guess (PET-MAD or PET-OMat) where that lies near the starting structure, and from the starting structure too where the guess goes far. A few collinear magnetic orders are tried wherever a moment survives, and the relaxation keeps the starting symmetry unless such an order lowers it. All this is at 0 K, for perfectly ordered crystals, without zero-point energy, spin–orbit coupling or a Hubbard U.", "caveats": ["In our tests, without rVV10, r²SCAN made most magnetic metals' net moments too large, a few by over half. A weak moment can be several times too large, and even a large one may not be real.", "r²SCAN puts the magnetic metals Cr, Fe and Co too low in energy beside many of their compounds, so one that has been made can seem unstable, most of all where that element is among its competing phases. In our tests, the formation energies of CoSb, Co₂P, Zr₂Co, HfCo₂, FeGe, FeSi and Cr₃Si lay about 0.1 to 0.2 eV per atom above measured ones, but those of Pt's alloys with Cr or Fe (CrPt₃, FePt, FePt₃ and Fe₃Pt) lay about as far below."]}, "notes": ["r²SCAN puts the magnetic metals Cr, Fe and Co too low in energy beside many of their compounds, so one that has been made can seem unstable, most of all where that element is among its competing phases. In our tests, the formation energies of CoSb, Co₂P, Zr₂Co, HfCo₂, FeGe, FeSi and Cr₃Si lay about 0.1 to 0.2 eV per atom above measured ones, but those of Pt's alloys with Cr or Fe (CrPt₃, FePt, FePt₃ and Fe₃Pt) lay about as far below.", "In our tests, without rVV10, r²SCAN made most magnetic metals' net moments too large, a few by over half. A weak moment can be several times too large, and even a large one may not be real."], "caution": "Some of these results are doubtful; see the notes after them.", "structure": {"cell": {"a": 5.77, "c": 3.392}, "sites": [["Fe", "3f", 0.413, 0, 0], ["Fe", "3g", 0.7431, 0, 0.5], ["P", "1a", 0, 0, 0], ["P", "2d", "1/3", "2/3", 0.5]], "relaxed_in": "r²SCAN+rVV10", "starting_structure": "a measured one from the Crystallography Open Database", "before_relaxation": {"space_group": "P-62m", "cell": {"a": 5.868, "c": 3.458}, "sites": [["Fe", "3f", 0.404, 0, 0], ["Fe", "3g", 0.745, 0, 0.5], ["P", "1a", 0, 0, 0], ["P", "2d", "1/3", "2/3", 0.5]]}}, "values": {"volume_Å3_per_atom": 10.87, "density_g_per_cm3": 7.27, "formation_energy_eV_per_atom": -0.331, "cohesive_energy_eV_per_atom": 4.8, "band_gap_eV": 0.0, "magnetic_order": "ferromagnetic", "net_spin_moment_μB_per_formula_unit": 3.12, "largest_atomic_spin_moment_μB": 2.44}, "measured": ["Measured at 295 K: a = 5.868 Å and c = 3.458 Å (Fujii et al., Journal of the Physical Society of Japan, 1979; COD 9012615). The relaxed volume is 5.2% smaller. In the measured cell, the relaxed fractional coordinates put every atom within 0.06 Å of its measured place."], "notes_on_the_results": {"notes": ["Relaxed Fe₂P: space group P-62m, 9 atoms in the primitive cell, 10.87 Å³ per atom, 7.27 g/cm³", "Neighbours: Fe1 has 5 P (1 at 2.38 and 4 at 2.43 Å) and 6 Fe (2 at 2.55 and 4 at 2.69 Å). Fe2 has 4 P (2 at 2.18 and 2 at 2.25 Å) and 8 Fe (2 at 2.55, 2 at 2.57 and 4 at 2.69 Å) [FeP₄ tetrahedron, angles 98 to 115°]. P1 has 9 Fe (6 at 2.25 and 3 at 2.38 Å) [PFe₉ tricapped trigonal prism]. P2 has 9 Fe (3 at 2.18 and 6 at 2.43 Å) [PFe₉ tricapped trigonal prism].", "Formation energy: −0.331 eV per atom, from ferromagnetic bcc Fe (space group Im-3m) and black P (space group Cmce; measured enthalpies usually start from red P or else from white P, which lies higher).", "Magnetism: ferromagnetic, with a net moment of 3.12 μB per formula unit (μ₀M = 1.117 T). The moments within atomic spheres, whose radii are about 0.4 of each atom's shortest bond and so grow with it, are Fe1 2.44, Fe2 0.83, P1 −0.05, P2 −0.05 μB.", "This is the lowest state found from 15 collinear starts. On the structure relaxed from parallel spins, rougher runs with fewer k-points give the states these energies in meV per Fe, by the share of pairs that are opposed: parallel, 0; none of Fe1–Fe2 at 2.55 Å, 2/3 of Fe2–Fe2 at 2.57 Å, none of Fe1–Fe1 at 3.39 Å and none at 4.13 Å, +51; none of Fe1–Fe2 at 2.55 Å, 2/3 of Fe2–Fe2 at 2.57 Å, none of Fe1–Fe1 at 3.39 Å and 2/3 at 4.13 Å, +56; all of Fe1–Fe2 at 2.55 Å, none of Fe2–Fe2 at 2.57 Å, none of Fe1–Fe1 at 3.39 Å and none at 4.13 Å, +156. With each relaxed and with the full k-points, the best other state lies 40 meV per Fe higher. The list leaves out further states, from +83 up.", "By our own fit to the orders' energies, the couplings compete. So a non-collinear order, which this search leaves out, may be lower.", "Band gap (r²SCAN+rVV10): none, so it is a metal. The density of states at the Fermi level, averaged over about 0.1 eV, is 0.43 per eV per atom. Its spin polarisation is 65%, in favour of the minority spin."], "on_the_method": {"caveats": ["By our own fit to the orders' energies, the couplings compete. So a non-collinear order, which this search leaves out, may be lower."]}}, "run_times": {"this_calculation": ["r²SCAN+rVV10 single point, 9 runs (9 atoms): from 8 s (112 k-points, spin-polarised) to 31 s (396 k-points, spin-polarised, light settings) on 4 vCPUs, summing to 3.2 min.", "r²SCAN+rVV10 single point, 10 runs (spin-polarised): from 9 s (18 atoms, 180 k-points, light settings) to 53 s (18 atoms, 448 k-points) on 16 vCPUs, summing to 3.7 min.", "r²SCAN+rVV10 relaxation, 6 runs (spin-polarised): from 22 s (18 atoms, 294 k-points, 6 steps) to 67 s (18 atoms, 210 k-points, 7 steps) on 16 vCPUs, summing to 3.6 min.", "r²SCAN+rVV10 single point, 2 runs (18 atoms, 198 k-points, spin-polarised, light settings): 2.5 to 7.0 min each on 16 vCPUs.", "r²SCAN+rVV10 single point (9 atoms, 396 k-points, spin-polarised, light settings): 4.0 min on 4 vCPUs (AMD EPYC).", "r²SCAN+rVV10 single point with band energies (9 atoms, 1,215 k-points, bands at 204 k-points, spin-polarised): 18 s on 16 vCPUs (AMD EPYC).", "Together these used 5.1 vCPU-hours."]}}